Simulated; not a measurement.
{"formula": "NiCo2Se4", "space_group": "C2/m", "property": "vacancy", "of": {"defect": "Se vacancy", "site": ["Se", "4i", 0.1307, 0, 0.4616], "charge": 0}, "method": {"name": "r²SCAN supercell, relaxed in a fixed cell", "program": "dft", "known_error": "In 25 pure metals the vacancy's energy was 0.3 eV from the measured one on average and up to 1.1 eV off; no alloy or metallic compound was checked, and of magnetic compounds only two oxides, whose O vacancies were 0.3 and 0.9 eV too high."}, "notes": ["It is in an antiferromagnetic supercell of 56 atoms that repeats every 9.4 Å.", "In the compound the chemical potential of Se is at most its element's, and wherever it is lower, the vacancy costs less by as much.", "An element's sites are numbered in the order in which the structure lists them.", "The remaining notes are on the crystal's structure and ground state.", "A real form can lie above another if it is made at high pressure or temperature. DFT can also misrank two forms, as r²SCAN puts rutile above anatase, and hcp Co above bcc.", "Without a U, r²SCAN can turn an insulating sulfide or selenide with moments into a metal, as r²SCAN did GaV₄S₈ in our tests, though most such metals had no gap in HSE06 either.", "r²SCAN can give a metal moments that are too large, or that the real one lacks, and can choose the wrong order."], "structure": {"cell": {"a": 12.304, "b": 3.555, "c": 6.125, "beta": 119.36}, "sites": [["Ni", "2a", 0, 0, 0], ["Co", "4i", 0.2584, 0, 0.2725], ["Se", "4i", 0.1307, 0, 0.4616], ["Se", "4i", 0.364, 0, 0.0274]], "relaxed_in": "r²SCAN", "starting_structure": "a calculated one from the Materials Project"}, "values": {"formation_energy_with_its_atom_put_in_its_element_eV": 1.76, "the_same_with_no_atom_moved_eV": 1.99, "element_as": "trigonal Se (space group P3_121)", "change_of_net_moment_muB": 0.7}, "ground_state": {"method": "r²SCAN", "program": "dft", "energy_above_hull_meV_per_atom": 53, "magnetic_order": "antiferromagnetic"}, "notes_on_the_results": {"notes": ["Of the sites that DFT relaxed, the cheapest is Se1.", "Relaxing moves the nearest atoms: 3 Co by 0.04 Å outwards; 1 Ni by 0.18 Å outwards.", "A learned potential (PET-OMat) gave DFT its first guesses, and found no other low minimum by pushing the atoms around this vacancy. Also relaxed: Se2, 0.04 eV higher (its largest move is Co's 0.31 Å).", "The remaining notes are on the crystal's structure and ground state.", "The crystal lies 53 meV per atom above another structure of this formula, one built by analogy with a form of NiCo₂S₄, in space group Fd-3m."]}, "run_times": {"this_property": ["The learned potential PET-OMat, relaxations of a supercell with a vacancy (55 atoms, 2 defect positions): 42 s on 16 vCPUs (AMD EPYC).", "r²SCAN relaxation in a fixed cell, 4 runs (24 k-points, spin-polarised): from 89 s (56 atoms, 4 steps) to 5.6 min (55 atoms, 5 steps) on 16 vCPUs, summing to 16 min.", "r²SCAN single point, 6 runs (spin-polarised): from 17 s (14 atoms, 96 k-points) to 12 min (55 atoms, 144 k-points) on 16 vCPUs, summing to 30 min.", "Together these used 12 vCPU-hours.", "Its runs, timed or not, include those on the perfect crystal, but not any shared ones behind its element's energy."]}}